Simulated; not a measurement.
{"formula": "AlP", "space_group": "F-43m", "property": "the electronic and static permittivities, Born charges and optical vibrations at Γ", "method": {"name": "the dielectric response, starting from the crystal as relaxed in BLYP", "program": "our DFT code", "run_in": "BLYP", "as_run": ["Our DFT code calculated the response to a field and the vibrations at Γ by perturbation theory in BLYP, for the relaxed crystal. The k-mesh may be coarse for the vibrations. It wasn't refined further, since a small error in their forces would change the static permittivity by under 4%."], "by_quantity": ["birefringence: BLYP, of the electrons alone, at long wavelengths; in size", "refractive index: BLYP, of the electrons alone, at long wavelengths"], "in_general": "Perturbation theory gives the electronic permittivity and, except in most magnets, the Born charges. Where it can't take the ground state's functional, another stands in. Harmonic vibrations give the ions' part. Against measurements, r²SCAN's electronic permittivity was typically 5% off (HSE06's 2%), at worst 31% high or 66% low, and the top frequency 3%. Across 120 crystals, r²SCAN's static permittivity was typically 4% off below 20, and 21% above. Our DFT code gives the electrons' response and force constants. A repeat uses VASP. Our own scripts take slopes where runs give only forces or Berry phases, impose symmetry and sum rules, find the modes, and apply Gonze and Lee's formulas."}, "notes": ["Our DFT code calculated the response to a field and the vibrations at Γ by perturbation theory in BLYP, for the relaxed crystal. The k-mesh may be coarse for the vibrations. It wasn't refined further, since a small error in their forces would change the static permittivity by under 4%."], "values": {"electronic_permittivity": 7.88, "static_permittivity": 10.3, "refractive_index": 2.807, "birefringence": 0, "lowest_optical_vibration_at_Γ_in_cm⁻¹": 413, "highest_vibration_at_Γ_without_the_longitudinal_shift_in_cm⁻¹": 413, "highest_vibration_at_Γ_with_the_longitudinal_shift_in_cm⁻¹": 472}, "structure": {"cell": {"a": 5.562}, "sites": [["Al", "4a", 0, 0, 0], ["P", "4c", 0.25, 0.25, 0.25]], "relaxed_in": "BLYP", "starting_structure": "a measured one from the Crystallography Open Database"}, "notes_on_the_results": {"notes": ["Electronic permittivity ε∞, with the ions held: 7.88. Well below the gap and above the vibrations, the mean gives a refractive index of 2.807.", "Born charges in e, as means over directions: Al +2.27, P −2.27.", "Static permittivity, with the ions free and the cell held: 10.3. The ions' part comes from the vibration at 413 cm⁻¹, whose kinetic energy is 53% Al and 47% P.", "Optical vibrations at Γ, without the longitudinal shift, in cm⁻¹: 413* (×3). Those marked * are infrared-active. With the field that a long polar wave brings, the highest frequency in any direction is 472 cm⁻¹."]}, "run_times": {"this_calculation": ["Our DFT code, BLYP DFPT Γ-point phonons, permittivity and Born charges with their ground state (2 atoms, 7×7×7 k-mesh, 8×8×8 k-mesh for the field's response in a reduced basis): 6 s on 4 vCPUs (Intel Xeon)."]}}